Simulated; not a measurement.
{"formula": "Ti11Au4Zn9", "space_group": "Cmmm", "property": "magnetic ground state among collinear orders", "method": {"name": "r²SCAN", "program": "dft", "known_error": "On metals with no moment on V to Ni or in an f shell in our tests, it told rightly whether a magnet has a net moment or is an antiferromagnet in 4 of 7, gave moments to 7 of 18 that have no magnetic order, and made weak magnets' moments several times too large. Its competing phases and elements may have used any of our builds. Put on one zero, their energies agreed within 0.13 meV per atom in nine of ten, but about one magnetic run in fifty ended in another state."}, "notes": ["The moments are spins alone, and a site's is that within a sphere whose radius is about 0.4 of its atom's shortest bond.", "A label such as Ti1 counts that element's sites, in the structure's order.", "The values with spin–orbit coupling rest on a further run, with no atom moved and the spins started along c. All the others leave it out.", "The polarisation is averaged over about 0.1 eV.", "r²SCAN can give a metal moments that are too large, or that the real one lacks, and can choose the wrong order."], "caution": "Some of these results are doubtful; see the notes after them.", "values": {"magnetic_order": "ferrimagnetic", "kind_of_order_is_decided_in_this_method": false, "net_moment_μB_per_formula_unit": 1.75, "magnetisation_T": 0.053, "site_moments_μB": {"Ti1": -0.73, "Ti2": -0.66, "Ti3": 0.73, "Ti4": -0.64, "Ti5": 0.84}, "spin_polarisation_at_fermi_level_percent": 12, "with_spin_orbit": {"sizes_of_spin_moments_μB": {"Ti": {"from": 0.63, "to": 0.84}}, "net_spin_moment_μB_per_formula_unit": 1.81}, "without_it_on_the_same_k_points": {"sizes_of_spin_moments_μB": {"Ti": {"from": 0.64, "to": 0.84}}, "net_spin_moment_μB_per_formula_unit": 1.8}, "list_of_orders": [{"order": "the ground state's order (spins opposed in none of the Ti3–Ti5 pairs at 2.81 Å, none of the Ti1–Ti2 pairs at 2.84 Å, all of the Ti4–Ti5 pairs at 3.72 Å and all of the Ti1–Ti3 pairs at 3.76 Å)", "energy_meV_per_magnetic_atom": -10.2}, {"order": "spins opposed in none of the Ti3–Ti5 pairs at 2.81 Å, none of the Ti1–Ti2 pairs at 2.84 Å, half of the Ti4–Ti5 pairs at 3.72 Å and all of the Ti1–Ti3 pairs at 3.76 Å", "energy_meV_per_magnetic_atom": -8.9}, {"order": "spins opposed in none of the Ti3–Ti5 pairs at 2.81 Å, half of the Ti1–Ti2 pairs at 2.84 Å, all of the Ti4–Ti5 pairs at 3.72 Å and all of the Ti1–Ti3 pairs at 3.76 Å", "energy_meV_per_magnetic_atom": -8.9}, {"order": "parallel spins", "energy_meV_per_magnetic_atom": 0}, {"order": "spins opposed in all of the Ti3–Ti5 pairs at 2.81 Å, all of the Ti1–Ti2 pairs at 2.84 Å, all of the Ti4–Ti5 pairs at 3.72 Å and none of the Ti1–Ti3 pairs at 3.76 Å", "energy_meV_per_magnetic_atom": 7.5}]}, "structure": {"cell": {"a": 12.777, "b": 20.536, "c": 2.933}, "sites": [["Ti", "2a", 0, 0, 0], ["Ti", "4g", 0.2232, 0, 0], ["Ti", "4i", 0, 0.1823, 0], ["Ti", "4i", 0, 0.3686, 0], ["Ti", "8p", 0.2215, 0.1829, 0], ["Au", "8q", 0.1687, 0.408, 0.5], ["Zn", "2c", 0.5, 0, 0.5], ["Zn", "8q", 0.1056, 0.2748, 0.5], ["Zn", "8q", 0.11, 0.0909, 0.5]], "relaxed_in": "r²SCAN", "starting_structure": "a calculated one from the Alexandria database"}, "ground_state": {"method": "r²SCAN", "program": "dft", "energy_above_hull_meV_per_atom": 63}, "notes_on_the_results": {"notes": ["By their coarse meshes of k-points, the list's energies can be several meV off.", "The magnetic order is undecided, since the lowest states are too close to rank with confidence. One of them has a net moment of 3.1 μB per formula unit, and the values are for another. Spins are parallel out to 2.93 Å, and opposed in all of the Ti4–Ti5 pairs at 3.71 Å and in all of the Ti1–Ti3 pairs at 3.74 Å.", "This is the lowest state found from 83 collinear starts. The list's distances and energies, per Ti, are from rougher runs with fewer k-points, on the structure relaxed from parallel spins. With the two compared states relaxed and with the full k-points, this state lies 10.1 meV per Ti below parallel spins. The list leaves out further states, from −8.8 up."]}}